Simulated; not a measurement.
{"formula": "Ca3Al2As4", "space_group": "C2/c", "property": "doping limits", "method": {"name": "r²SCAN supercells of the charged native defects, at one k-point, corrected for their size, and set against HSE06's band edges", "program": "VASP 6.6.1, with our DFT code for the band edges and the permittivity, and pydefect 0.10.1 for the correction", "known_error": "Where two crystals' limits differed by 0.75 eV or more, the one with the lower value had reached the higher measured carrier density in 26 of 26 p-type pairs, mostly against three oxides, and 36 of 47 n-type ones, and in wide gaps the limits can be too hopeful by 0.7 eV or more."}, "notes": ["The limits are from vacancies of Ca, Al and As; interstitial Ca, Al and As; the antisites As on Ca, As on Al, Ca on As, Al on Ca, Ca on Al and Al on As. Net charges are in brackets, with any spin. With its electrons paired, each is taken at its usual charges, or, if it has none, at growing charges of both signs, up to one that is too great for it, and beyond 4 only as far as its ions' full charges lead. Unpaired electrons are tried where one of those states has a level for them. A listed state needn't be the defect's stable one anywhere in the gap, and at a high charge may include carriers that the host traps beside it. The supercell has 54 atoms, and its images lie 10.1 Å apart. There, at one mean-value k-point, away from Γ, VASP relaxed 98 defect structures with PBEsol, and then, with r²SCAN, each defect's best at each charge that it held. A relaxation stops, often at its first step in the second functional, once it is predicted to gain under 4 meV more in the first or 8 meV in the second, and that gain is counted. One that runs out of steps may have up to 50 meV left. The size correction (after Kumagai and Oba) uses a static permittivity of 14 to 24 by axis.", "A limit is the Fermi level at which the first of these native defects costs nothing, and says nothing of whether a dopant dissolves or is shallow.", "The remaining notes are on the crystal's structure and ground state.", "The gap in r²SCAN is typically 20 to 30% too narrow, by our tests."], "caution": "Some of these results are doubtful; see the notes after them.", "values": {"host_band_gap_eV": 1.73, "p_type_limit_above_valence_band_eV": -0.53, "n_type_limit_below_conduction_band_eV": 0.2, "growth_for_these_limits": "the best for each doping"}, "structure": {"cell": {"a": 12.982, "b": 10.108, "c": 6.636, "beta": 90.79}, "sites": [["Ca", "4e", 0, 0.0988, 0.25], ["Ca", "8f", 0.1214, 0.372, 0.9758], ["Al", "8f", 0.2038, 0.1241, 0.5891], ["As", "8f", 0.1115, 0.3294, 0.4763], ["As", "8f", 0.1544, 0.088, 0.9381]], "relaxed_in": "r²SCAN", "starting_structure": "a calculated one from the Materials Project"}, "ground_state": {"method": "r²SCAN", "program": "our DFT code", "energy_above_hull_meV_per_atom": 0, "magnetic_order": "none"}, "notes_on_the_results": {"notes": ["Aligned by the mean electrostatic potential, HSE06's valence-band top lies 0.18 eV below r²SCAN's, and its conduction-band bottom 0.11 eV above r²SCAN's, whose gap is 1.44 eV with the supercell's settings. The chemical potentials are bounded by the crystal's competing phases, calculated in our DFT code with r²SCAN at 0 K. Any lower form of its own formula is ignored.", "p-type limit: −0.53 eV, counted from the valence-band top into the gap, and so inside the band. Only with the Fermi level there would interstitial Al (3+) and As on Al (2+) cost nothing. This is in the growth that favours p-type doping most, with chemical potentials, counted from the elements at 0 K, of −2.32 eV for Ca, −1.23 eV for Al and −0.23 eV for As, in equilibrium with solid Ca₃AlAs₃ from the Materials Project.", "In that growth, with the Fermi level at the valence-band top, the formation energies, in the order in which the donors would pin it, are 1.59 eV for interstitial Al (3+), 1.06 eV for As on Al (2+), 2.50 eV for the As vacancy (3+), 2.60 eV for interstitial As (3+), 1.84 eV for interstitial Ca (2+), 4.80 eV for Ca on As (5+), 3.98 eV for Ca on As (4+, spin 1/2), 1.12 eV for As on Al (+, spin 1/2), 2.25 eV for interstitial Al (2+, spin 1/2), 2.29 eV for interstitial As (2+, spin 1/2), 2.36 eV for the As vacancy (2+, spin 1/2), 3.60 eV for Ca on As (3+), 1.35 eV for interstitial As (+), 1.46 eV for As on Ca (+), 1.55 eV for Al on Ca (+), 2.24 eV for the As vacancy (+), 4.49 eV for Ca on As (2+, spin 1/2), 3.14 eV for interstitial Ca (+, spin 1/2) and 5.58 eV for Ca on As (+). Where a defect costs more at a greater charge, by these energies it never takes that charge with the Fermi level in the gap. Interstitial Al (3+) has 4 As at 2.46 to 2.53 Å.", "n-type limit: 0.20 eV, counted from the conduction-band bottom into the gap. With the Fermi level there, the Ca vacancy (2−) costs nothing. By HSE06's edges that is too near the edge to tell whether n-type doping is hindered. This is in the growth that favours n-type doping most, with chemical potentials, counted from the elements at 0 K, of −1.50 eV for Ca, 0.00 eV for Al and −1.46 eV for As, in equilibrium with elemental Al and solid Ca₃AlAs₃ from the Materials Project.", "In that growth, with the Fermi level at the conduction-band bottom, the formation energies, in the order in which the acceptors would pin it, are −0.39 eV for the Ca vacancy (2−), −0.44 eV for the Al vacancy (3−), 0.59 eV for the Al vacancy (2−, spin 1/2), 0.70 eV for Al on As (2−), 0.44 eV for Ca on Al (−), 1.34 eV for the As vacancy (3−), 2.33 eV for As on Ca (5−), 1.63 eV for As on Ca (3−), 1.40 eV for the As vacancy (2−, spin 1/2), 2.86 eV for interstitial As (3−), 1.26 eV for Al on As (−, spin 1/2), 2.58 eV for As on Ca (2−, spin 1/2), 4.39 eV for Ca on As (3−), 1.54 eV for the As vacancy (−), 1.54 eV for interstitial As (−), 4.35 eV for Ca on As (2−, spin 1/2), 3.02 eV for As on Ca (−) and 4.64 eV for Ca on As (−). Where a defect costs more at a greater charge, by these energies it never takes that charge with the Fermi level in the gap. Around the Ca vacancy (2−), its 6 nearest As (at first 2.91 to 3.35 Å away) move by up to 0.2 Å outwards and 0.1 Å inwards, and its nearest Al (at first 3.44 Å away) moves about 0.05 Å inwards.", "As on Ca (3+) and As on Ca (2+) are left out, since each doesn't hold that charge here, and takes electrons from the valence band or from distant atoms. Interstitial As (2−) and As on Ca (4−) are left out, since each doesn't hold that charge here, and gives electrons to the conduction band or to distant atoms. Whether a defect holds a charge was tested only in PBEsol or r²SCAN, so a state that is left out might be held with the Fermi level between r²SCAN's band edge and HSE06's. The p-type limit lies beyond r²SCAN's own band edge, so such a state could pin the Fermi level sooner.", "Another form of this crystal is 4 meV per atom lower, so this one may be unstable to a distortion that this supercell can't hold."]}, "run_times": {"this_property": ["Our DFT code, r²SCAN single point (18 atoms, 24 k-points): 9 s on 4 vCPUs (AMD EPYC).", "Our DFT code, HSE06 single point with band energies (18 atoms, 36 k-points, bands at 1 k-point): 2.3 min on 32 vCPUs (AMD EPYC).", "Our DFT code, r²SCAN single point with band energies (18 atoms, 50 k-points, bands at 4 k-points): 15 s on 4 vCPUs (AMD EPYC).", "Our DFT code, r²SCAN DFPT Γ-point phonons, permittivity and Born charges with their ground state (18 atoms, 54 k-points, further k-points of its own for the field's response): 3.0 min on 16 vCPUs (AMD EPYC).", "pydefect, finite-size charge corrections, 135 runs: 2 to 4 s each on 4 vCPUs, summing to 4.8 min.", "Its runs, timed or not, include those on the perfect crystal, and any on an element, but not those behind its hull of competing phases."]}}